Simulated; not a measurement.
{"material": "ZnS₀.₆₂₅Te₀.₃₇₅/Ge on Ge(110)", "family": "junctions between semiconductors of different families", "design": {"substrate": "Ge", "face": "110", "first": "ZnS0.625Te0.375", "second": "Ge"}, "junction": "ZnS₀.₆₂₅Te₀.₃₇₅/Ge on Ge(110)", "substrate": "Ge", "face": "110", "method": "VASP. Each layer is strained to the substrate's lattice and relaxed in r²SCAN+rVV10. Its band edges are HSE06's, plus the shift that spin–orbit coupling gives the valence edge in r²SCAN. A superlattice of the two, relaxed in r²SCAN, lines them up. An alloy's conduction edge is the centre of its lowest unfolded valley. Its valence edge comes from the centre of its cell's three top levels, split again by the standard three-band formula, with its parents' calculated splitting under this strain and the cell's own strength of spin–orbit coupling.", "check_against_measurements": {"summary": "Against 14 measured junctions between families, the barrier for holes missed by 0.38 eV on average and by up to 0.75. Ten have germanium or its tin alloy as one side, six of them from one laboratory, and all ten steps came out too large in size. Only two join a III–V to a II–VI, and both came out about 0.2 eV too small. The other two, with silicon and copper chloride, came out 0.6 eV too small, and silicon-rich layers were left out of these rules after that was seen. Ten were measured on (001), where the offset depends on the interface's make-up, and all were calculated on (110). Barriers for electrons missed by 0.34 on average, their changes were no better than predicting none, and the gaps weren't scored.", "properties": {"barrier for holes": {"bar": "missed, with values 0.38 eV off on average against a bar of 0.34, though its error in a change is 0.17 where predicting no change has 0.49", "least_change_taken_as_resolved": "0.65 eV"}}, "failed": {"barrier for electrons": "an error in a change of 0.34 eV, against a bar of 0.17 and 0.33 for predicting no change"}}, "limits": "The atoms are at rest and the interfaces abrupt. Each layer is taken as coherent and uniform, whether or not it could be grown so. This method's gaps are mostly too small, by up to about 0.3 eV in cubic III–V compounds, 0.5 in cubic II–VI ones and 0.9 in ZnO, so it can close a narrow gap that is really open. Real interfaces between families mix and dope each other, which is left out. Against the centre of the top levels in cells of 256 atoms, in r²SCAN without spin–orbit coupling, an alloy's valence edge was mostly within 0.04 eV, but up to 0.12 too low in alloys of very unlike anions, whose highest, partly localised level lay up to 0.18 above it. The small cell also mixes the valleys, so the conduction edge can lie 0.3 eV above the cell's lowest level, and is then uncertain by about 0.1.", "definition": "A barrier is the step in energy that a carrier meets in passing from the first layer into the second, as the mean of the superlattice's two interfaces. For electrons it is the second layer's conduction edge less the first's, and for holes the first layer's valence edge less the second's.", "barriers_eV": {"HSE06": {"electrons": -0.151, "holes": -1.188}, "HSE06 with spin–orbit coupling": {"electrons": -0.151, "holes": -1.121}}, "alignment_as_calculated": "of type I, with both carriers in the second layer, though its smaller barrier is near enough to zero for the method's error to change the type", "first_layer": {"material": "ZnS0.625Te0.375", "cell": "one special quasirandom structure of 32 atoms", "unstrained_a_by_Vegards_law_A": 5.64, "mean_strain_in_plane_percent": 0.18, "strain_along_growth_axis_percent": -0.02, "mean_tensile_stress_in_plane_GPa": 0.4, "mean_bond_lengths_A": {"Zn–S": 2.366, "Zn–Te": 2.593}, "band_gap_eV": {"HSE06": 2.152, "HSE06 with spin–orbit coupling": 1.989}, "HSE06_valleys_above_conduction_edge_eV": {"Γ": [0.0], "L": [1.05, 1.05, 1.07, 1.07], "X": [1.13, 1.13, 1.1], "Δ": [1.24, 1.24, 1.19]}, "splitting_of_top_two_valence_bands_from_its_parents_under_this_strain_eV": 0.012, "small_cells_own_highest_level_above_the_valence_edge_eV": 0.193, "structure_before_relaxing": {"cell_A": [[7.99, 0.0, 0.0], [0.0, 11.3, 0.0], [0.0, 0.0, 7.968]], "symbols": ["Zn", "S", "Zn", "S", "Zn", "S", "Zn", "S", "Zn", "S", "Zn", "S", "Zn", "S", "Zn", "Te", "Zn", "S", "Zn", "S", "Zn", "S", "Zn", "Te", "Zn", "Te", "Zn", "Te", "Zn", "Te", "Zn", "Te"], "positions_A": [[0.0, 0.0, 0.996], [0.0, 1.412, 2.988], [1.998, 2.825, 2.988], [1.998, 4.238, 0.996], [0.0, 0.0, 4.98], [0.0, 1.412, 6.972], [1.998, 2.825, 6.972], [1.998, 4.238, 4.98], [0.0, 5.65, 0.996], [0.0, 7.062, 2.988], [1.998, 8.475, 2.988], [1.998, 9.888, 0.996], [0.0, 5.65, 4.98], [0.0, 7.062, 6.972], [1.998, 8.475, 6.972], [1.998, 9.888, 4.98], [3.995, 0.0, 0.996], [3.995, 1.412, 2.988], [5.993, 2.825, 2.988], [5.993, 4.238, 0.996], [3.995, 0.0, 4.98], [3.995, 1.412, 6.972], [5.993, 2.825, 6.972], [5.993, 4.238, 4.98], [3.995, 5.65, 0.996], [3.995, 7.062, 2.988], [5.993, 8.475, 2.988], [5.993, 9.888, 0.996], [3.995, 5.65, 4.98], [3.995, 7.062, 6.972], [5.993, 8.475, 6.972], [5.993, 9.888, 4.98]]}, "structure_after_relaxing": {"cell_A": [[7.99, 0.0, 0.0], [0.0, 11.3, 0.0], [0.0, 0.0, 7.974]], "symbols": ["Zn", "S", "Zn", "S", "Zn", "S", "Zn", "S", "Zn", "S", "Zn", "S", "Zn", "S", "Zn", "Te", "Zn", "S", "Zn", "S", "Zn", "S", "Zn", "Te", "Zn", "Te", "Zn", "Te", "Zn", "Te", "Zn", "Te"], "positions_A": [[0.14, 0.17, 0.997], [0.048, 1.508, 2.934], [1.973, 2.859, 2.976], [1.954, 4.151, 0.997], [0.009, 0.351, 4.984], [0.048, 1.508, 7.034], [1.973, 2.859, 6.992], [1.907, 4.127, 4.984], [0.026, 5.557, 0.997], [0.077, 6.962, 2.94], [1.852, 8.521, 2.818], [1.943, 9.991, 0.997], [0.148, 5.715, 4.984], [0.077, 6.962, 7.028], [1.852, 8.521, 7.15], [1.954, 9.971, 4.984], [3.831, 0.113, 0.997], [3.941, 1.51, 2.934], [6.009, 2.704, 2.83], [6.058, 4.146, 0.997], [3.974, 0.29, 4.984], [3.941, 1.51, 7.034], [6.009, 2.704, 7.138], [6.026, 4.158, 4.984], [4.012, 5.293, 0.997], [3.955, 6.987, 2.941], [6.178, 8.329, 2.994], [6.021, 9.968, 0.997], [3.787, 5.452, 4.984], [3.955, 6.987, 7.027], [6.178, 8.329, 6.974], [6.028, 9.986, 4.984]]}}, "second_layer": {"material": "Ge", "cell": "four atoms", "unstrained_a_by_Vegards_law_A": 5.65, "mean_strain_in_plane_percent": 0.0, "strain_along_growth_axis_percent": -0.0, "mean_tensile_stress_in_plane_GPa": -0.1, "mean_bond_lengths_A": {"Ge–Ge": 2.447}, "band_gap_eV": {"HSE06": 0.812, "HSE06 with spin–orbit coupling": 0.716}, "HSE06_valleys_above_conduction_edge_eV": {"L": [-0.0, -0.0, 0.0, 0.0], "Γ": [0.09], "Δ": [0.24, 0.24, 0.24], "X": [0.44, 0.44, 0.44]}, "r2SCAN_splitting_of_top_two_valence_bands_eV": 0.0, "structure_before_relaxing": {"cell_A": [[3.995, 0.0, 0.0], [0.0, 5.65, 0.0], [0.0, 0.0, 3.995]], "symbols": ["Ge", "Ge", "Ge", "Ge"], "positions_A": [[0.0, 0.0, 0.999], [0.0, 1.412, 2.996], [1.998, 2.825, 2.996], [1.998, 4.238, 0.999]]}, "structure_after_relaxing": {"cell_A": [[3.995, 0.0, 0.0], [0.0, 5.65, 0.0], [0.0, 0.0, 3.995]], "symbols": ["Ge", "Ge", "Ge", "Ge"], "positions_A": [[0.0, 0.0, 0.999], [0.0, 1.412, 2.996], [1.998, 2.825, 2.996], [1.998, 4.238, 0.999]]}}, "superlattice_before_relaxing": {"cell_A": [[7.99, 0.0, 0.0], [0.0, 11.3, 0.0], [0.0, 0.0, 31.929]], "symbols": ["Zn", "S", "Zn", "S", "Zn", "S", "Zn", "S", "Zn", "S", "Zn", "S", "Zn", "S", "Zn", "Te", "Zn", "S", "Zn", "S", "Zn", "S", "Zn", "Te", "Zn", "Te", "Zn", "Te", "Zn", "Te", "Zn", "Te", "Zn", "S", "Zn", "S", "Zn", "S", "Zn", "S", "Zn", "S", "Zn", "S", "Zn", "S", "Zn", "Te", "Zn", "S", "Zn", "S", "Zn", "S", "Zn", "Te", "Zn", "Te", "Zn", "Te", "Zn", "Te", "Zn", "Te", "Ge", "Ge", "Ge", "Ge", "Ge", "Ge", "Ge", "Ge", "Ge", "Ge", "Ge", "Ge", "Ge", "Ge", "Ge", "Ge", "Ge", "Ge", "Ge", "Ge", "Ge", "Ge", "Ge", "Ge", "Ge", "Ge", "Ge", "Ge", "Ge", "Ge", "Ge", "Ge", "Ge", "Ge", "Ge", "Ge", "Ge", "Ge", "Ge", "Ge", "Ge", "Ge", "Ge", "Ge", "Ge", "Ge", "Ge", "Ge", "Ge", "Ge", "Ge", "Ge", "Ge", "Ge", "Ge", "Ge", "Ge", "Ge", "Ge", "Ge", "Ge", "Ge", "Ge", "Ge"], "positions_A": [[0.14, 0.17, 0.997], [0.048, 1.508, 2.934], [1.973, 2.859, 2.976], [1.954, 4.151, 0.997], [0.009, 0.351, 4.984], [0.048, 1.508, 7.034], [1.973, 2.859, 6.992], [1.907, 4.127, 4.984], [0.026, 5.557, 0.997], [0.077, 6.962, 2.94], [1.852, 8.521, 2.818], [1.943, 9.991, 0.997], [0.148, 5.715, 4.984], [0.077, 6.962, 7.028], [1.852, 8.521, 7.15], [1.954, 9.971, 4.984], [3.831, 0.113, 0.997], [3.941, 1.51, 2.934], [6.009, 2.704, 2.83], [6.058, 4.146, 0.997], [3.974, 0.29, 4.984], [3.941, 1.51, 7.034], [6.009, 2.704, 7.138], [6.026, 4.158, 4.984], [4.012, 5.293, 0.997], [3.955, 6.987, 2.941], [6.178, 8.329, 2.994], [6.021, 9.968, 0.997], [3.787, 5.452, 4.984], [3.955, 6.987, 7.027], [6.178, 8.329, 6.974], [6.028, 9.986, 4.984], [0.14, 0.17, 8.971], [0.048, 1.508, 10.908], [1.973, 2.859, 10.95], [1.954, 4.151, 8.971], [0.009, 0.351, 12.958], [0.048, 1.508, 15.008], [1.973, 2.859, 14.966], [1.907, 4.127, 12.958], [0.026, 5.557, 8.971], [0.077, 6.962, 10.915], [1.852, 8.521, 10.792], [1.943, 9.991, 8.971], [0.148, 5.715, 12.958], [0.077, 6.962, 15.002], [1.852, 8.521, 15.124], [1.954, 9.971, 12.958], [3.831, 0.113, 8.971], [3.941, 1.51, 10.908], [6.009, 2.704, 10.804], [6.058, 4.146, 8.971], [3.974, 0.29, 12.958], [3.941, 1.51, 15.008], [6.009, 2.704, 15.112], [6.026, 4.158, 12.958], [4.012, 5.293, 8.971], [3.955, 6.987, 10.915], [6.178, 8.329, 10.968], [6.021, 9.968, 8.971], [3.787, 5.452, 12.958], [3.955, 6.987, 15.001], [6.178, 8.329, 14.948], [6.028, 9.986, 12.958], [7.99, 0.0, 16.947], [7.99, 1.412, 18.945], [1.998, 2.825, 18.945], [1.998, 4.238, 16.947], [7.99, 0.0, 20.942], [7.99, 1.412, 22.94], [1.998, 2.825, 22.94], [1.998, 4.238, 20.942], [7.99, 0.0, 24.938], [7.99, 1.412, 26.935], [1.998, 2.825, 26.935], [1.998, 4.238, 24.938], [7.99, 0.0, 28.933], [7.99, 1.412, 30.93], [1.998, 2.825, 30.93], [1.998, 4.238, 28.933], [7.99, 5.65, 16.947], [7.99, 7.062, 18.945], [1.998, 8.475, 18.945], [1.998, 9.888, 16.947], [7.99, 5.65, 20.942], [7.99, 7.062, 22.94], [1.998, 8.475, 22.94], [1.998, 9.888, 20.942], [7.99, 5.65, 24.938], [7.99, 7.062, 26.935], [1.998, 8.475, 26.935], [1.998, 9.888, 24.938], [7.99, 5.65, 28.933], [7.99, 7.062, 30.93], [1.998, 8.475, 30.93], [1.998, 9.888, 28.933], [3.995, 0.0, 16.947], [3.995, 1.412, 18.945], [5.993, 2.825, 18.945], [5.993, 4.238, 16.947], [3.995, 0.0, 20.942], [3.995, 1.412, 22.94], [5.993, 2.825, 22.94], [5.993, 4.238, 20.942], [3.995, 0.0, 24.938], [3.995, 1.412, 26.935], [5.993, 2.825, 26.935], [5.993, 4.238, 24.938], [3.995, 0.0, 28.933], [3.995, 1.412, 30.93], [5.993, 2.825, 30.93], [5.993, 4.238, 28.933], [3.995, 5.65, 16.947], [3.995, 7.062, 18.945], [5.993, 8.475, 18.945], [5.993, 9.888, 16.947], [3.995, 5.65, 20.942], [3.995, 7.062, 22.94], [5.993, 8.475, 22.94], [5.993, 9.888, 20.942], [3.995, 5.65, 24.938], [3.995, 7.062, 26.935], [5.993, 8.475, 26.935], [5.993, 9.888, 24.938], [3.995, 5.65, 28.933], [3.995, 7.062, 30.93], [5.993, 8.475, 30.93], [5.993, 9.888, 28.933]]}, "superlattice_after_relaxing": {"cell_A": [[7.99, 0.0, 0.0], [0.0, 11.3, 0.0], [0.0, 0.0, 31.929]], "symbols": ["Zn", "S", "Zn", "S", "Zn", "S", "Zn", "S", "Zn", "S", "Zn", "S", "Zn", "S", "Zn", "Te", "Zn", "S", "Zn", "S", "Zn", "S", "Zn", "Te", "Zn", "Te", "Zn", "Te", "Zn", "Te", "Zn", "Te", "Zn", "S", "Zn", "S", "Zn", "S", "Zn", "S", "Zn", "S", "Zn", "S", "Zn", "S", "Zn", "Te", "Zn", "S", "Zn", "S", "Zn", "S", "Zn", "Te", "Zn", "Te", "Zn", "Te", "Zn", "Te", "Zn", "Te", "Ge", "Ge", "Ge", "Ge", "Ge", "Ge", "Ge", "Ge", "Ge", "Ge", "Ge", "Ge", "Ge", "Ge", "Ge", "Ge", "Ge", "Ge", "Ge", "Ge", "Ge", "Ge", "Ge", "Ge", "Ge", "Ge", "Ge", "Ge", "Ge", "Ge", "Ge", "Ge", "Ge", "Ge", "Ge", "Ge", "Ge", "Ge", "Ge", "Ge", "Ge", "Ge", "Ge", "Ge", "Ge", "Ge", "Ge", "Ge", "Ge", "Ge", "Ge", "Ge", "Ge", "Ge", "Ge", "Ge", "Ge", "Ge", "Ge", "Ge", "Ge", "Ge", "Ge", "Ge"], "positions_A": [[0.175, 0.063, 1.002], [0.056, 1.384, 2.957], [1.99, 2.731, 2.965], [1.989, 4.1, 0.989], [0.02, 0.227, 4.993], [0.053, 1.371, 7.04], [1.98, 2.718, 6.987], [1.919, 3.987, 4.985], [0.025, 5.538, 0.993], [0.095, 6.809, 3.029], [1.862, 8.347, 2.818], [1.975, 9.809, 0.984], [0.166, 5.572, 5.036], [0.081, 6.837, 7.042], [1.862, 8.386, 7.106], [1.967, 9.847, 4.95], [3.814, 0.043, 1.059], [3.949, 1.39, 3.011], [6.006, 2.572, 2.788], [6.028, 4.082, 0.959], [3.987, 0.162, 5.023], [3.951, 1.378, 7.05], [6.016, 2.571, 7.101], [6.042, 4.023, 4.95], [4.016, 5.381, 0.781], [3.961, 6.827, 2.926], [6.189, 8.136, 3.001], [6.009, 9.847, 1.052], [3.799, 5.307, 4.981], [3.966, 6.855, 7.017], [6.185, 8.204, 6.949], [6.04, 9.857, 4.95], [0.145, 0.022, 8.965], [0.052, 1.378, 10.883], [1.98, 2.723, 10.904], [1.962, 4.028, 8.946], [0.004, 0.211, 12.926], [0.014, 1.377, 15.007], [1.98, 2.779, 14.982], [1.911, 3.971, 12.907], [0.028, 5.423, 8.967], [0.081, 6.823, 10.898], [1.858, 8.376, 10.738], [1.953, 9.85, 8.926], [0.142, 5.544, 12.913], [0.029, 6.891, 14.917], [1.806, 8.441, 15.077], [1.95, 9.84, 12.875], [3.84, -0.032, 8.962], [3.947, 1.376, 10.875], [6.012, 2.567, 10.751], [6.062, 4.018, 8.932], [3.982, 0.127, 12.895], [3.965, 1.362, 14.94], [5.987, 2.653, 15.141], [6.033, 3.993, 12.908], [4.018, 5.175, 8.976], [3.958, 6.841, 10.949], [6.183, 8.187, 10.965], [6.027, 9.82, 8.961], [3.8, 5.276, 12.991], [3.975, 6.968, 14.954], [6.192, 8.388, 15.086], [6.035, 9.852, 12.943], [7.987, 0.09, 17.027], [7.979, 1.577, 18.973], [1.982, 2.971, 18.963], [1.988, 4.247, 16.889], [7.984, 0.128, 20.949], [7.985, 1.564, 22.936], [1.988, 2.981, 22.955], [1.995, 4.389, 20.954], [7.984, 0.155, 24.936], [7.982, 1.543, 26.948], [1.99, 2.951, 26.965], [1.988, 4.376, 24.966], [7.991, 0.149, 28.958], [8.022, 1.477, 31.009], [1.995, 2.903, 30.851], [2.001, 4.42, 28.928], [7.989, 5.672, 16.997], [7.978, 7.244, 18.905], [1.992, 8.655, 18.964], [1.959, 9.96, 16.896], [7.983, 5.801, 20.911], [7.985, 7.205, 22.93], [1.991, 8.621, 22.981], [1.994, 10.025, 20.981], [7.984, 5.795, 24.94], [7.981, 7.215, 26.936], [1.993, 8.623, 26.968], [1.988, 10.042, 24.971], [7.995, 5.816, 28.942], [7.998, 7.067, 31.044], [2.0, 8.501, 30.896], [2.001, 10.04, 28.977], [3.986, 0.038, 16.943], [3.994, 1.566, 18.901], [5.995, 2.985, 19.012], [5.996, 4.239, 16.935], [3.987, 0.145, 20.92], [3.985, 1.566, 22.928], [5.987, 2.975, 22.98], [5.979, 4.395, 20.995], [3.989, 0.152, 24.934], [3.994, 1.547, 26.951], [5.99, 2.966, 26.984], [5.988, 4.378, 24.982], [3.993, 0.164, 28.976], [3.968, 1.474, 31.053], [6.001, 2.847, 30.878], [5.985, 4.407, 28.971], [3.99, 5.601, 17.171], [3.991, 7.235, 18.98], [5.982, 8.668, 18.959], [6.019, 9.949, 16.878], [3.985, 5.813, 20.967], [3.984, 7.208, 22.96], [5.984, 8.614, 22.961], [5.981, 10.029, 20.976], [3.988, 5.786, 24.937], [3.996, 7.221, 26.899], [5.988, 8.637, 26.926], [5.989, 10.044, 24.937], [3.986, 5.829, 28.881], [3.987, 7.045, 30.977], [5.989, 8.432, 30.773], [5.988, 10.036, 28.93]]}, "run_times": ["r²SCAN+rVV10 relaxation of a strained layer in VASP, 2 runs (4 to 32 atoms): 65 to 2,589 s each on 16 vCPUs (AMD EPYC, Intel Xeon).", "r²SCAN and HSE06 levels of a strained layer in VASP, 2 runs (4 to 32 atoms): 246 to 1,275 s each on 16 vCPUs (AMD EPYC, Intel Xeon).", "r²SCAN levels of a strained layer, without and with spin–orbit coupling, in VASP, 2 runs (4 to 32 atoms): 62 to 814 s each on 16 vCPUs (AMD EPYC, Intel Xeon).", "r²SCAN relaxation of the superlattice in VASP, 2 runs (128 atoms): 2,864 to 4,675 s each on 60 vCPUs (AMD EPYC)."]}